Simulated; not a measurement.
{"formula": "AgGaSnS4", "space_group": "I-4", "property": "infrared spectrum", "method": {"name": "r²SCAN+rVV10, from the harmonic vibrations at Γ and the Born charges, with the response to a field in r²SCAN", "program": "dft", "known_error": "In our tests of r²SCAN on 200 measured infrared and Raman lines of 41 crystals, half of the frequencies were within 1.6% and nine in ten within 7%, soft ones worst, but no intensity was compared with a measurement."}, "notes": ["By symmetry, the optical modes are 3A, seen in Raman spectra alone; and 5B + 5E, seen in both Raman and infrared spectra.", "Only a few kinds of bond are examined in naming a mode's motion, so it may also stretch others.", "The lines are at their harmonic, transverse frequencies. Stability away from Γ wasn't calculated. Intensities are areas, averaged over directions and for a mole of the formula as it's written. A relative one has the largest as 100, and is null where symmetry forbids the line. Brackets give the direction of the field that is absorbed. Only the main shares of the kinetic energy are given.", "The values leave out spin–orbit coupling.", "The remaining notes are on the crystal's structure and ground state.", "r²SCAN+rVV10 puts Cu's and Ag's filled d levels too high, so such a compound's gap is typically 0.6 to 1.1 eV too narrow, and can close."], "structure": {"cell": {"a": 5.702, "c": 10.171}, "sites": [["Ag", "2a", 0, 0, 0], ["Ga", "2c", 0, 0.5, 0.25], ["Sn", "2b", 0, 0, 0.5], ["S", "8g", 0.2381, 0.2434, 0.3591]], "relaxed_in": "r²SCAN+rVV10", "starting_structure": "a calculated one, made by putting other elements into a structure from the Materials Project or the Crystallography Open Database and relaxing it with the learned potential PET-OMat"}, "values": {"infrared_active_lines": 10, "strongest_line_cm-1": 324, "its_intensity_km_per_mol": 865, "total_intensity_km_per_mol": 1877, "highest_polar_longitudinal_frequency_cm-1": 380, "lines": [{"frequency_cm-1": 55, "symmetry": "E (⊥ c)", "relative_intensity": 1, "raman_active": true, "kinetic_energy": "Ag 57%, S 26%"}, {"frequency_cm-1": 67, "symmetry": "B (∥ c)", "relative_intensity": 0, "raman_active": true, "kinetic_energy": "Ag 63%, Sn 26%"}, {"frequency_cm-1": 114, "symmetry": "E (⊥ c)", "relative_intensity": 3, "raman_active": true, "kinetic_energy": "Sn 45%, Ga 26%, S 25%"}, {"frequency_cm-1": 152, "symmetry": "B (∥ c)", "relative_intensity": 7, "raman_active": true, "kinetic_energy": "Ga 57%, S 35%"}, {"frequency_cm-1": 196, "symmetry": "B (∥ c)", "relative_intensity": 16, "raman_active": true, "kinetic_energy": "S 62%, Sn 22%"}, {"frequency_cm-1": 199, "symmetry": "E (⊥ c)", "relative_intensity": 13, "raman_active": true, "kinetic_energy": "S 73%"}, {"frequency_cm-1": 200, "symmetry": "A", "relative_intensity": null, "raman_active": true, "kinetic_energy": "S 100%"}, {"frequency_cm-1": 290, "symmetry": "A", "relative_intensity": null, "raman_active": true, "kinetic_energy": "S 100%"}, {"frequency_cm-1": 310, "symmetry": "B (∥ c)", "relative_intensity": 30, "raman_active": true, "kinetic_energy": "S 82%, Ga 18%", "motion": "stretches Ga–S"}, {"frequency_cm-1": 324, "symmetry": "E (⊥ c)", "relative_intensity": 100, "raman_active": true, "kinetic_energy": "S 64%, Ga 21%", "motion": "stretches Sn–S and Ga–S"}, {"frequency_cm-1": 353, "symmetry": "A", "relative_intensity": null, "raman_active": true, "kinetic_energy": "S 100%", "motion": "stretches Sn–S and Ga–S"}, {"frequency_cm-1": 357, "symmetry": "E (⊥ c)", "relative_intensity": 23, "raman_active": true, "kinetic_energy": "S 81%", "motion": "stretches Ga–S and Sn–S"}, {"frequency_cm-1": 358, "symmetry": "B (∥ c)", "relative_intensity": 23, "raman_active": true, "kinetic_energy": "S 84%, Sn 16%", "motion": "stretches Sn–S"}]}, "ground_state": {"method": "r²SCAN+rVV10", "program": "dft", "energy_above_hull_meV_per_atom": 37, "magnetic_order": "none"}, "notes_on_the_results": {"notes": ["The Born charges, as means over directions and each element's atoms, are 0.97 for Ag, 2.70 for Ga, 3.24 for Sn and −1.73 for S. A line's dipole needn't follow from the mean Born charges, since their principal values run from −2.65 to −1.00 for S."]}, "run_times": {"this_property": ["r²SCAN+rVV10 finite-difference Γ-point phonons with their ground state (7 atoms, 5×5×5 k-mesh): 74 s on 16 vCPUs (Intel Xeon).", "r²SCAN DFPT permittivity and Born charges with their ground state (7 atoms, 5×5×5 k-mesh, further k-points of its own for the field's response): 26 s on 4 vCPUs (AMD EPYC 9R45).", "Together these used 21 vCPU-minutes."]}}